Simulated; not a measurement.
{"formula": "LaPdPtGa2", "space_group": "P4/nmm", "property": "plasma frequency and Fermi velocity", "method": {"name": "r²SCAN", "program": "The DFT code and BoltzTraP2 26.3.1", "known_error": "In our tests on 28 metals, its plasma frequencies missed the measured ones by 13% in the median and were mostly too high, most of all in the magnets Fe and FeSn, at 1.7 and 2.6 times the measured."}, "notes": ["BoltzTraP2 interpolated the bands from 660 irreducible k-points. The sums over the Fermi surface are at 300 K, without spin–orbit coupling. The plasma frequency is Drude's, unscreened. All electrons are taken to have one mean free path λ, which isn't calculated. Correlations that make electrons heavier are left out."], "structure": {"origin_choice": 2, "cell": {"a": 4.422, "c": 10.011}, "sites": [["La", "2c", 0.25, 0.25, 0.2532], ["Pd", "2a", 0.75, 0.25, 0], ["Pt", "2c", 0.25, 0.25, 0.6299], ["Ga", "2b", 0.75, 0.25, 0.5], ["Ga", "2c", 0.25, 0.25, 0.8784]], "relaxed_in": "r²SCAN", "starting_structure": "a calculated one from the Open Quantum Materials Database"}, "values": {"plasma_frequency_eV": 4.32, "rms_fermi_velocity_1e5_m_per_s": 4.77, "resistivity_times_mean_free_path_1e-16_ohm_m2": 13.7, "lowest_plasma_frequency_eV": 2.52, "highest_plasma_frequency_eV": 4.98, "resistivity_times_mean_free_path_along_best_axis_1e-16_ohm_m2": 10.3, "resistivity_times_mean_free_path_along_worst_axis_1e-16_ohm_m2": 37.9}, "ground_state": {"method": "r²SCAN", "program": "dft", "energy_above_hull_meV_per_atom": 0, "magnetic_order": "none"}, "notes_on_the_results": {"notes": ["The plasma frequency is 4.98 eV in the ab plane and 2.52 along c, with a root mean square of 4.32. On their own k-mesh, these sums have 0.61 states per eV and atom at the Fermi level.", "The resistivity times λ is 10.3 × 10⁻¹⁶ Ω m² in the ab plane and 37.9 along c, with a harmonic mean of 13.7."]}, "run_times": {"this_property": ["r²SCAN single point with band energies (10 atoms, 256 k-points, bands at 50 k-points): 21 s on 4 vCPUs (AMD EPYC).", "r²SCAN single point with band energies, 6 runs (10 atoms, 256 k-points): from 11 s (bands at 115 k-points) to 24 s (bands at 320 k-points) on 16 vCPUs (AMD EPYC), summing to 1.9 min.", "BoltzTraP2, band interpolation and Boltzmann transport, 4 runs (10 atoms, 10 bands): from 4 s (50 irreducible k-points) to 9 s (660 irreducible k-points) on 4 vCPUs (Intel Xeon), summing to 23 s.", "Together these used 34 vCPU-minutes."]}}